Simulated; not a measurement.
{"case": "La in place of Ti at the interface of C49-TiSi₂(021) on Si(110)", "method": "The results below are calculated by density functional theory, and not measured. Each follows the name of its functional. The learned potential PET-MAD relaxed 221 starting structures. From its lowest, undistorted sites and displacements of the best, r²SCAN in our DFT code (PAW, 500 eV, Gaussian smearing of 0.1 eV) relaxed 13 to 0.02 eV/Å on a shifted 3×3 k-mesh, and gave the listed sites' values on 5×5. The slab has a dipole correction. Its two ends are held, at the distance that PET-MAD's relaxation or else the clean cell gave, unless r²SCAN's stress across it was over 0.3 GPa and so reset that. HSE06, also in our DFT code, ran on the whole cell at r²SCAN's structures. Its value is its difference from r²SCAN on 3×3, added to r²SCAN's. Taking that on 2×2 instead moves the energies and shifts that are given by up to 0.01 eV. For 2 of HSE06's sites our DFT code warned that a state with a gap or unpaired electrons might lie lower, which wasn't pursued. Band edges are the bulk crystal's in the same functional, placed in the cell by the potential at its atoms. For the lower density, only each region's lowest site, and any undistorted rival of a distorted one, were relaxed again by r²SCAN in a wider cell, with spin where they had it and values on 2×3. The meshes leave a change of under about 0.03 eV between the densities unresolved. A site has spin only where a moment is given. Nothing has spin–orbit coupling.", "check_against_measurements": "This method failed its check against measurements: r²SCAN missed 14 segregation and partition energies at silicides and germanides by 0.46 eV (root mean square), against 0.28 eV for guessing zero, though nearly all of those rest on one study each and about half weren't at equilibrium. Its shifts at the lowest site missed 22 measured changes in the effective barrier, mostly at unknown densities of dopant, by 0.26 eV, against 0.29 eV for guessing no change, and had the right sign for only 11 of the 15 that were 0.1 eV or more. No measurement tested the segregation energy from the semiconductor's interior, which site is lowest, the barriers themselves, or any value in HSE06 or at the lower density.", "numerical_checks": "In 24 cases at contacts, r²SCAN single points in VASP came within 0.08 eV of our DFT code's for one segregation energy each and any shift, and a finer k-mesh moved those by up to 0.04 eV. A longer search found no lower site for that energy but for a form of Se in Si that only a dense sheet can take. A slab thinner by a fifth moved four dopants' energies at one contact by up to 0.07 eV from the semiconductor's interior and 0.13 eV from the metal's.", "limits": "This is one ordered interface at 0 K, with one dopant atom in each cell. It has no steps, dislocations, vacancies, clusters or second phases, which can dominate a real sample, and nothing tests whether so much of the dopant would dissolve.", "interface": "Calculated figures here are r²SCAN's, unless another method is named. C49-TiSi₂ (space group Cmcm, with a = 3.53, b = 13.52 and c = 3.57 Å before straining) is laid with its (021) face on Si(110), and its [−1 0 0] direction along the semiconductor's [0 0 1]. The semiconductor has r²SCAN's own lattice, and the contact is strained to fit it, by +2.9% along that direction and +0.8% across it. That leaves it under a mean tension of 3.5 GPa, which a relaxed film lacks. That stress lowers a dopant's energy inside the contact by about 0.11 eV for each 5 Å³ that it adds, and does the opposite for one that shrinks the crystal. This orientation was picked because it fits a small cell, and needn't be the one in which a real film grows. The Si ends in a plane of 8 Si. The next plane has 1 Si, and the one over it 3 Si. The bonds from the semiconductor to the contact, up to 1.2 times the sum of the covalent radii, are 12 Si–Ti of 2.58 to 3.14 Å and 5 Si–Si of 2.30 to 2.45 Å. The slab has 29 Å of the semiconductor under 16 Å of the contact. The contact's far face is held on the strained crystal's sites, and is bare. Hydrogen closes every bond of the semiconductor's far face. The learned potential PET-MAD searched over where each crystal ends and how the two lie, with single atoms of Ti and Si added or removed, and r²SCAN relaxed 10 of its lowest structures. The lowest of those was taken. Short anneals with that potential then found no lower arrangement of the same atoms. The search may have missed a lower structure, and kept only abrupt ones, so any mixing or further reaction of the two crystals is left out. The structure wasn't compared with a measured one.", "definitions": "The segregation energy is that of the cell with La on the lowest site found at the interface, less that with it on the lowest found in one side's interior, both in place of Ti. It is negative where the dopant prefers the interface, which reaches from about 3.8 Å under the boundary to 3.2 Å over it. The boundary is the height at which Si, below, meets C49-TiSi₂. The energies in sites count from that lowest site at the interface. Every cell is neutral and has one dopant, so in an interior too the dopants form a sheet. Its carriers can pass to the other side, 1 to 2 nm away, so that reference isn't a bulk crystal's at a set Fermi level. The shift is the doped cell's barrier for electrons less the clean cell's, from the electrostatic potential at the deep atoms of each side, so that it includes any band bending in the first 1 to 2 nm. The barrier for holes changes by as much the other way. A barrier lies between the Fermi level and a band edge of bulk Si, and is negative where the Fermi level is in that band. La was also tried in place of Si or as an interstitial, with DFT only where the potential put that near the lowest. Sites that replace different atoms are compared at the chemical potentials that the crystals Si and TiSi₂ set.", "warnings": ["In r²SCAN the fit leaves C49-TiSi₂ under a mean tension of 3.5 GPa, which can move a misfitting dopant's energy there by tenths of an eV from a relaxed film's."], "dopant_density_in_1e14_per_cm2": 1.19, "segregation_energy_eV": {"from the interior of C49-TiSi₂": {"r2SCAN": -3.31, "HSE06": -3.26}}, "electron_barrier_shift_eV": {"r2SCAN": -0.03, "HSE06": -0.04}, "lowest_site_at_the_interface": {"relaxed_in": "r2SCAN", "place": "the third atomic layer of C49-TiSi₂", "sort": "in place of Ti", "height_over_the_boundary_A": 0.9, "neighbours": "10 Si at 2.89 to 3.21 Å and 4 Ti at 3.26 to 3.95 Å", "replaces_atom": 141, "moved_off_that_site_A": 0.5}, "barriers_eV": {"r2SCAN": {"clean": {"for electrons": 0.41, "for holes": 0.37}, "doped": {"for electrons": 0.38, "for holes": 0.4}}, "HSE06": {"clean": {"for electrons": 0.56, "for holes": 0.59}, "doped": {"for electrons": 0.52, "for holes": 0.63}}}, "at_a_lower_density_in_r2SCAN": {"dopant_density_in_1e14_per_cm2": 0.6, "segregation_energy_eV": {"from the interior of C49-TiSi₂": -3.28}, "electron_barrier_shift_eV": -0.02, "neighbours_at_the_interface": "10 Si at 2.89 to 3.21 Å and 4 Ti at 3.29 to 3.94 Å"}, "over_all_sorts_of_site_in_r2SCAN": {"lowest_sort": {"at the interface": "in place of Ti", "inside Si": "in place of Si", "inside C49-TiSi₂": "in place of Ti"}, "segregation_energy_eV": {"from the interior of Si": -4.41, "from the interior of C49-TiSi₂": -3.31}, "electron_barrier_shift_eV": -0.03}, "sites": [{"relaxed_in": "r2SCAN", "place": "the interior of Si", "sort": "in place of Si", "height_over_the_boundary_A": -16.4, "neighbours": "8 Si at 2.82 to 3.48 Å", "replaces_atom": 59, "moved_off_that_site_A": 0.9, "largest_move_of_another_atom_A": 1.1, "moment_muB": {"r2SCAN": 1.0}, "counts_as_the_interface": false, "energy_eV": {"r2SCAN": 4.41}}, {"relaxed_in": "r2SCAN", "place": "the third atomic layer of C49-TiSi₂", "sort": "in place of Ti", "height_over_the_boundary_A": 0.9, "neighbours": "10 Si at 2.89 to 3.21 Å and 4 Ti at 3.26 to 3.95 Å", "replaces_atom": 141, "moved_off_that_site_A": 0.5, "counts_as_the_interface": true, "energy_eV": {"r2SCAN": 0.0, "HSE06": 0.0}, "electron_barrier_shift_eV": {"r2SCAN": -0.03, "HSE06": -0.04}}, {"relaxed_in": "r2SCAN", "place": "the third atomic layer of C49-TiSi₂", "sort": "in place of Ti", "height_over_the_boundary_A": 1.1, "neighbours": "10 Si at 2.84 to 3.54 Å and 4 Ti at 3.13 to 3.88 Å", "replaces_atom": 142, "moved_off_that_site_A": 0.8, "counts_as_the_interface": true, "energy_eV": {"r2SCAN": 0.84}, "electron_barrier_shift_eV": {"r2SCAN": -0.08}}, {"relaxed_in": "r2SCAN", "place": "the interior of C49-TiSi₂", "sort": "in place of Ti", "height_over_the_boundary_A": 8.0, "neighbours": "10 Si at 2.76 to 2.96 Å and 6 Ti at 3.34 to 3.65 Å", "replaces_atom": 214, "counts_as_the_interface": false, "energy_eV": {"r2SCAN": 3.31, "HSE06": 3.26}}], "change_in_an_electrons_potential_energy": {"about": "In r²SCAN, with the dopant on that lowest site: the median over the other atoms in slices of 4 Å, against the deep atoms of Si.", "height_over_the_boundary_A": [-30, -27, -22, -17, -13, -9, -6, -2, 2, 6, 10, 14, 16], "eV": [0.0, 0.0, 0.0, 0.0, 0.0, 0.0, 0.0, 0.05, 0.04, 0.04, 0.04, 0.03, 0.03]}, "structures": {"about": "Cartesian positions in Å, both relaxed in r²SCAN. The doped one has the lowest site at the interface, and began from PET-MAD's relaxed structure. Atoms count from 1.", "cell": [[7.6993, 5.4442, 0.0], [-7.6993, 5.4442, 0.0], [0.0, 0.0, 60.3723]], "boundary_z": 37.36, "held_atoms": [1, 2, 3, 4, 13, 14, 15, 16, 25, 26, 27, 28, 37, 38, 39, 40, 49, 50, 51, 52, 53, 54, 55, 56, 190, 191, 193, 194, 208, 209, 211, 212, 226, 227, 229, 230], "clean": ["Si -1.937 8.172 7.717", "Si -3.861 4.068 7.717", "Si 7.688 5.440 9.626", "Si -1.936 6.799 9.626", "Si 1.914 2.717 11.548", "Si -0.011 9.523 11.548", "Si 3.839 5.439 13.472", "Si 1.914 1.356 13.472", "Si -1.936 2.718 15.397", "Si 3.839 4.078 15.397", "Si -0.010 5.439 17.322", "Si 5.764 6.801 17.322", "Si 1.913 2.728 7.717", "Si -0.012 9.512 7.717", "Si 3.838 5.440 9.626", "Si 1.913 1.355 9.626", "Si -1.936 2.718 11.548", "Si 3.838 4.078 11.548", "Si -0.011 5.439 13.473", "Si 5.763 6.801 13.472", "Si 1.914 8.162 15.396", "Si -0.011 4.079 15.397", "Si -3.860 5.440 17.321", "Si 1.914 6.800 17.321", "Si 1.913 8.172 7.717", "Si -0.012 4.067 7.717", "Si -3.861 5.440 9.626", "Si 1.913 6.799 9.626", "Si -1.936 8.162 11.548", "Si -3.861 4.078 11.548", "Si 7.688 5.439 13.471", "Si -1.936 6.801 13.472", "Si 1.914 2.718 15.397", "Si -0.011 9.523 15.396", "Si 3.839 5.439 17.322", "Si 1.914 1.357 17.322", "Si -1.937 2.728 7.717", "Si 3.838 4.068 7.717", "Si -0.011 5.440 9.626", "Si 5.763 6.800 9.626", "Si 1.914 8.162 11.548", "Si -0.011 4.078 11.548", "Si -3.861 5.439 13.472", "Si 1.914 6.801 13.472", "Si -1.935 8.162 15.397", "Si -3.860 4.079 15.397", "Si 7.689 5.440 17.320", "Si -1.935 6.801 17.322", "H -1.936 7.305 6.500", "H -3.862 4.935 6.500", "H 1.913 1.861 6.501", "H -0.012 10.379 6.500", "H 1.913 7.305 6.500", "H -0.012 4.935 6.501", "H -1.936 1.861 6.501", "H 3.838 4.935 6.501", "Si 1.914 8.162 19.245", "Si -0.010 4.079 19.248", "Si -3.860 5.440 21.171", "Si 1.915 6.800 21.169", "Si -1.934 8.161 23.096", "Si -3.860 4.079 23.096", "Si 7.689 5.441 25.011", "Si -1.935 6.800 25.022", "Si 1.916 2.719 26.953", "Si -0.009 9.522 26.929", "Si 3.842 5.436 28.877", "Si 1.915 1.363 28.883", "Si -1.944 2.722 30.797", "Si 3.851 4.063 30.800", "Si -1.935 8.162 19.246", "Si -3.860 4.079 19.246", "Si 7.689 5.440 21.167", "Si -1.935 6.800 21.171", "Si 1.915 2.718 23.099", "Si -0.010 9.523 23.089", "Si 3.841 5.439 25.023", "Si 1.915 1.358 25.025", "Si -1.938 2.720 26.947", "Si 3.841 4.078 26.949", "Si -0.011 5.435 28.881", "Si 5.762 6.803 28.871", "Si 1.909 8.163 30.771", "Si -0.017 4.080 30.818", "Si -1.935 2.718 19.246", "Si 3.840 4.079 19.247", "Si -0.010 5.439 21.173", "Si 5.764 6.801 21.171", "Si 1.915 8.162 23.092", "Si -0.010 4.079 23.099", "Si -3.861 5.440 25.021", "Si 1.915 6.799 25.016", "Si -1.934 8.160 26.947", "Si -3.862 4.082 26.947", "Si 7.690 5.448 28.841", "Si -1.933 6.797 28.873", "Si 1.913 2.721 30.821", "Si -0.007 9.532 30.751", "Si 1.915 2.718 19.247", "Si -0.010 9.523 19.244", "Si 3.840 5.439 21.172", "Si 1.915 1.357 21.173", "Si -1.935 2.718 23.096", "Si 3.840 4.078 23.097", "Si -0.010 5.439 25.026", "Si 5.764 6.802 25.021", "Si 1.916 8.160 26.937", "Si -0.010 4.077 26.953", "Si -3.863 5.441 28.875", "Si 1.915 6.795 28.858", "Si -1.920 8.156 30.798", "Si -3.868 4.080 30.800", "Si -0.016 5.416 32.767", "Si -1.931 1.365 32.726", "Si 1.970 8.216 34.485", "Si 0.027 4.072 34.738", "Si -3.828 5.177 36.768", "Si 1.849 7.325 36.621", "Si -3.853 5.446 32.722", "Si 1.914 6.763 32.666", "Si -2.017 8.195 34.639", "Si -3.829 4.114 34.658", "Si 0.054 10.661 36.359", "Si -2.172 6.932 36.632", "Si -0.839 9.582 38.281", "Si 3.836 5.439 32.712", "Si 1.926 1.373 32.760", "Si -1.928 2.738 34.653", "Si 3.776 4.157 34.702", "Si 0.058 5.795 36.368", "Si -1.783 1.261 36.507", "Si -0.927 5.861 38.452", "Si -0.009 0.020 32.652", "Si -1.951 6.802 32.733", "Si 1.923 2.638 34.775", "Si -0.028 9.418 34.446", "Si 3.695 5.748 36.577", "Si -5.761 6.617 36.711", "Si -0.884 2.389 38.343", "Si 3.460 3.811 37.837", "Ti -5.907 4.203 38.712", "Ti -2.708 4.162 39.197", "Si 3.177 4.163 40.140", "Si -0.045 4.115 39.810", "Ti -4.298 4.145 41.910", "Ti -1.010 4.147 42.243", "Si 5.409 4.145 40.952", "Si 4.766 4.153 43.231", "Si 1.624 4.154 42.867", "Si 0.838 9.595 41.258", "Si -0.685 9.585 44.054", "Si -5.241 4.147 44.416", "Ti 1.734 5.842 38.792", "Ti 5.031 5.885 39.145", "Si -4.489 6.006 39.908", "Si -0.051 0.528 39.714", "Ti 3.397 5.990 41.942", "Ti 6.713 5.953 42.242", "Si -2.392 5.982 40.961", "Si -2.950 5.960 43.251", "Si -6.068 5.946 42.853", "Si 0.809 5.967 41.312", "Si -0.700 5.972 44.057", "Si 2.452 5.966 44.427", "Ti 1.697 2.385 38.980", "Ti -2.565 7.814 39.154", "Si 3.210 7.746 39.802", "Si 0.053 7.771 39.653", "Ti -4.312 7.763 41.951", "Ti -0.957 7.783 42.200", "Si -2.394 2.307 40.921", "Si -2.949 2.338 43.232", "Si 1.637 7.789 42.833", "Si 0.769 2.312 41.362", "Si -0.705 2.331 44.064", "Si 2.441 2.332 44.429", "Ti -2.641 4.148 45.071", "Ti 0.670 4.152 45.345", "Si -1.275 9.592 46.350", "Si 3.281 4.152 45.997", "Ti -0.986 4.150 48.174", "Ti 2.315 4.150 48.453", "Si 0.960 9.592 47.187", "Si 0.353 9.594 49.489", "Si 4.948 4.151 49.139", "Si -3.594 4.150 47.578", "Ti 0.708 4.150 51.285", "Ti 3.945 4.150 51.566", "Si -5.113 4.150 50.340", "Si -5.576 4.150 52.676", "Si -1.013 9.594 52.303", "Si -1.942 4.149 50.745", "Si -3.331 4.150 53.500", "Si -0.195 4.150 53.872", "Ti 5.056 5.967 45.069", "Ti 0.673 0.514 45.343", "Si -1.281 5.969 46.355", "Si -4.418 5.962 45.999", "Ti 6.713 5.965 48.174", "Ti -5.383 5.964 48.455", "Si 0.956 5.967 47.187", "Si 0.351 5.966 49.490", "Si -2.754 5.965 49.140", "Si 4.107 5.963 47.577", "Ti 0.708 0.521 51.285", "Ti -3.752 5.963 51.568", "Si 2.586 5.966 50.338", "Si 2.124 5.965 52.676", "Si -1.013 5.965 52.303", "Si 5.756 5.965 50.746", "Si 4.368 5.965 53.500", "Si -0.195 0.521 53.872", "Ti -2.647 7.779 45.061", "Ti 0.677 7.780 45.339", "Si -1.287 2.333 46.361", "Si 3.283 7.781 45.998", "Ti -0.986 7.781 48.173", "Ti 2.317 7.780 48.454", "Si 0.953 2.332 47.187", "Si 0.351 2.336 49.490", "Si -2.751 2.336 49.141", "Si -3.595 7.779 47.579", "Ti 0.707 7.780 51.285", "Ti 3.947 7.779 51.566", "Si 2.587 2.335 50.339", "Si 2.124 2.336 52.676", "Si -1.013 2.336 52.303", "Si -1.943 7.779 50.749", "Si -3.331 7.780 53.500", "Si -0.195 7.780 53.872"], "doped": ["Si -1.937 8.172 7.580", "Si -3.861 4.068 7.580", "Si 7.688 5.440 9.488", "Si -1.936 6.799 9.489", "Si 1.914 2.719 11.411", "Si -0.010 9.524 11.411", "Si 3.840 5.442 13.335", "Si 1.915 1.360 13.336", "Si -1.934 2.722 15.260", "Si 3.841 4.083 15.261", "Si -0.008 5.446 17.186", "Si 5.767 6.807 17.186", "Si 1.913 2.728 7.580", "Si -0.012 9.512 7.580", "Si 3.838 5.440 9.489", "Si 1.913 1.355 9.489", "Si -1.935 2.719 11.411", "Si 3.839 4.079 11.412", "Si -0.010 5.442 13.336", "Si 5.765 6.804 13.336", "Si 1.916 8.166 15.260", "Si -0.009 4.083 15.261", "Si -3.857 5.446 17.185", "Si 1.917 6.807 17.185", "Si 1.913 8.172 7.580", "Si -0.012 4.067 7.580", "Si -3.861 5.440 9.489", "Si 1.913 6.799 9.489", "Si -1.935 8.163 11.411", "Si -3.860 4.080 11.412", "Si 7.690 5.443 13.334", "Si -1.934 6.804 13.336", "Si 1.916 2.722 15.260", "Si -0.009 9.527 15.259", "Si 3.842 5.446 17.185", "Si 1.917 1.363 17.186", "Si -1.937 2.728 7.580", "Si 3.838 4.068 7.580", "Si -0.011 5.440 9.489", "Si 5.763 6.800 9.489", "Si 1.914 8.163 11.411", "Si -0.010 4.080 11.412", "Si -3.859 5.443 13.335", "Si 1.915 6.804 13.336", "Si -1.933 8.166 15.260", "Si -3.858 4.083 15.260", "Si 7.692 5.446 17.183", "Si -1.932 6.807 17.186", "H -1.936 7.305 6.363", "H -3.862 4.935 6.363", "H 1.913 1.861 6.364", "H -0.012 10.379 6.363", "H 1.913 7.305 6.363", "H -0.012 4.935 6.364", "H -1.936 1.861 6.364", "H 3.838 4.935 6.364", "Si 1.918 8.170 19.109", "Si -0.007 4.087 19.112", "Si -3.856 5.450 21.034", "Si 1.919 6.810 21.034", "Si -1.929 8.173 22.960", "Si -3.855 4.090 22.959", "Si 7.696 5.454 24.874", "Si -1.929 6.813 24.887", "Si 1.923 2.734 26.818", "Si -0.003 9.537 26.793", "Si 3.852 5.455 28.739", "Si 1.922 1.377 28.747", "Si -1.931 2.740 30.671", "Si 3.855 4.084 30.661", "Si -1.931 8.170 19.110", "Si -3.857 4.087 19.110", "Si 7.693 5.450 21.030", "Si -1.931 6.810 21.036", "Si 1.920 2.730 22.963", "Si -0.005 9.534 22.954", "Si 3.847 5.453 24.886", "Si 1.921 1.372 24.890", "Si -1.930 2.735 26.813", "Si 3.849 4.094 26.813", "Si -0.004 5.452 28.750", "Si 5.772 6.823 28.740", "Si 1.917 8.180 30.639", "Si -0.003 4.103 30.691", "Si -1.932 2.726 19.110", "Si 3.843 4.087 19.111", "Si -0.006 5.449 21.038", "Si 5.769 6.811 21.036", "Si 1.920 8.173 22.957", "Si -0.005 4.090 22.965", "Si -3.855 5.453 24.883", "Si 1.921 6.813 24.882", "Si -1.927 8.175 26.811", "Si -3.855 4.096 26.809", "Si 7.696 5.463 28.705", "Si -1.926 6.816 28.740", "Si 1.923 2.742 30.679", "Si 0.002 9.548 30.615", "Si 1.918 2.726 19.111", "Si -0.007 9.531 19.108", "Si 3.844 5.449 21.036", "Si 1.919 1.367 21.037", "Si -1.930 2.730 22.961", "Si 3.846 4.090 22.962", "Si -0.004 5.452 24.892", "Si 5.770 6.815 24.888", "Si 1.922 8.175 26.804", "Si -0.003 4.093 26.821", "Si -3.854 5.457 28.735", "Si 1.922 6.810 28.727", "Si -1.913 8.174 30.668", "Si -3.858 4.096 30.657", "Si 0.006 5.438 32.646", "Si -1.930 1.367 32.593", "Si 1.980 8.253 34.418", "Si 0.003 4.048 34.592", "Si -3.611 5.357 36.568", "Si 1.878 7.006 36.376", "Si -3.848 5.464 32.573", "Si 1.925 6.817 32.561", "Si -1.967 8.236 34.469", "Si -3.808 4.170 34.531", "Si -0.035 10.777 36.223", "Si -2.024 7.075 36.497", "Si -0.956 9.650 38.197", "Si 3.832 5.462 32.573", "Si 1.938 1.397 32.616", "Si -1.952 2.745 34.510", "Si 3.808 4.132 34.523", "Si -0.003 5.682 36.283", "Si -1.828 1.344 36.418", "Si -0.936 5.842 38.392", "Si 0.012 0.044 32.511", "Si -1.931 6.807 32.596", "Si 1.930 2.655 34.633", "Si -0.007 9.484 34.333", "Si 3.764 5.630 36.416", "Si -5.730 6.705 36.591", "Si -0.910 2.412 38.303", "Si 3.458 3.794 37.792", "La -5.747 4.125 38.225", "Ti -2.652 4.181 39.233", "Si 3.163 4.167 40.102", "Si -0.046 4.129 39.794", "Ti -4.299 4.136 41.897", "Ti -1.004 4.145 42.240", "Si 5.381 4.141 40.942", "Si 4.782 4.146 43.236", "Si 1.619 4.150 42.864", "Si 0.828 9.583 41.235", "Si -0.670 9.579 44.050", "Si -5.241 4.143 44.408", "Ti 1.719 5.865 38.773", "Ti 5.004 5.889 39.116", "Si -4.484 6.047 39.990", "Si -0.081 0.549 39.685", "Ti 3.411 5.953 41.964", "Ti 6.728 5.940 42.235", "Si -2.361 5.997 40.965", "Si -2.946 5.961 43.250", "Si -6.067 5.940 42.845", "Si 0.807 5.962 41.302", "Si -0.695 5.973 44.056", "Si 2.451 5.960 44.430", "Ti 1.687 2.402 38.942", "Ti -2.579 7.807 39.109", "Si 3.242 7.671 39.976", "Si -0.005 7.736 39.644", "Ti -4.304 7.780 41.948", "Ti -0.955 7.787 42.198", "Si -2.314 2.288 40.922", "Si -2.934 2.324 43.227", "Si 1.637 7.781 42.831", "Si 0.773 2.315 41.342", "Si -0.696 2.322 44.064", "Si 2.440 2.327 44.427", "Ti -2.639 4.144 45.062", "Ti 0.668 4.147 45.345", "Si -1.275 9.589 46.348", "Si 3.281 4.148 45.997", "Ti -0.985 4.146 48.176", "Ti 2.315 4.148 48.453", "Si 0.958 9.589 47.188", "Si 0.351 9.592 49.489", "Si 4.947 4.148 49.138", "Si -3.592 4.146 47.574", "Ti 0.708 4.149 51.285", "Ti 3.943 4.150 51.567", "Si -5.114 4.148 50.339", "Si -5.576 4.150 52.676", "Si -1.013 9.594 52.304", "Si -1.943 4.148 50.745", "Si -3.331 4.150 53.500", "Si -0.195 4.150 53.872", "Ti 5.061 5.962 45.071", "Ti 0.678 0.512 45.345", "Si -1.283 5.963 46.354", "Si -4.417 5.957 45.997", "Ti 6.713 5.962 48.175", "Ti -5.382 5.960 48.454", "Si 0.954 5.964 47.189", "Si 0.349 5.964 49.490", "Si -2.754 5.963 49.139", "Si 4.106 5.961 47.577", "Ti 0.707 0.521 51.285", "Ti -3.755 5.962 51.568", "Si 2.585 5.964 50.338", "Si 2.124 5.965 52.676", "Si -1.013 5.965 52.304", "Si 5.755 5.964 50.748", "Si 4.368 5.965 53.500", "Si -0.195 0.521 53.872", "Ti -2.645 7.774 45.061", "Ti 0.680 7.776 45.344", "Si -1.287 2.331 46.359", "Si 3.287 7.777 45.996", "Ti -0.988 7.776 48.173", "Ti 2.319 7.778 48.453", "Si 0.953 2.329 47.188", "Si 0.350 2.333 49.490", "Si -2.751 2.334 49.141", "Si -3.596 7.775 47.579", "Ti 0.705 7.777 51.284", "Ti 3.944 7.779 51.565", "Si 2.587 2.333 50.339", "Si 2.124 2.336 52.676", "Si -1.013 2.336 52.304", "Si -1.945 7.777 50.750", "Si -3.331 7.780 53.500", "Si -0.195 7.780 53.872"]}, "run_times": ["r²SCAN relaxation in our DFT code, 20 runs (230 to 231 atoms): 274 to 887 s each on 16 vCPUs (AMD EPYC, Intel Xeon).", "search of the dopant's sites with the learned potential PET-MAD (230 atoms): 1,289 s on 16 vCPUs (AMD EPYC).", "r²SCAN single point in our DFT code, 12 runs (2 to 230 atoms): 3 to 922 s each on 16 vCPUs (AMD EPYC).", "r²SCAN single point in our DFT code, 4 runs (230 to 460 atoms): 350 to 506 s each on 32 vCPUs (AMD EPYC).", "r²SCAN relaxation in our DFT code, 4 runs (230 to 460 atoms): 518 to 703 s each on 32 vCPUs (AMD EPYC).", "r²SCAN single point in our DFT code (230 atoms): 834 s on 60 vCPUs (Intel Xeon).", "HSE06 single point in our DFT code, 3 runs (230 atoms): 448 to 647 s each on 60 vCPUs (AMD EPYC, Intel Xeon).", "HSE06 single point in our DFT code, 3 runs (230 atoms): 206 to 268 s each on 32 vCPUs (AMD EPYC).", "r²SCAN band edges of a bulk crystal in our DFT code, 2 runs (2 atoms): 5 s each on 16 vCPUs (AMD EPYC).", "HSE06 band edges of a bulk crystal in our DFT code (2 atoms): 7 s on 16 vCPUs (AMD EPYC)."]}